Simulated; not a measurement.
{"formula": "Rb3LaBi2Te6", "space_group": "C2/m", "property": "Bader charges", "method": {"name": "r²SCAN+rVV10, with Bader's analysis of the density", "program": "our DFT code", "known_error": "In our tests on over 100 crystals, our DFT code's and VASP's mean charges of an element differed by 0.01 e in the median, and by about 0.3 e at most, in perchlorates, where our DFT code's match a calculation with all the electrons."}, "notes": ["A Bader charge is not an oxidation state: in a salt it's usually smaller, and in an alloy it also counts how the atoms share the space.", "Our own script averages the atoms' charges, and gives any maximum of the density on a bond between two like atoms of a non-metal or metalloid to those atoms.", "The values leave out spin–orbit coupling.", "The remaining notes are on the crystal's structure and ground state.", "Without spin–orbit coupling, the gap in r²SCAN+rVV10 of a compound of Pb, Bi or Po can be far wider than the real one, as it is in PbTe and Bi₂Te₃.", "With spin–orbit coupling a gap in r²SCAN+rVV10 is usually too narrow, so it needn't be nearer the real one than the gap without."], "values": {"mean_charges_e": {"Rb": 0.77, "La": 1.76, "Bi": 0.91, "Te": -0.98}, "mean_basin_volumes_Å3": {"Rb": 30.2, "La": 24.0, "Bi": 26.9, "Te": 50.0}}, "structure": {"cell": {"a": 7.999, "b": 13.856, "c": 8.869, "beta": 107.52}, "sites": [["Rb", "2a", 0, 0, 0], ["Rb", "4g", 0, 0.3352, 0], ["La", "2d", 0, 0.5, 0.5], ["Bi", "4h", 0, 0.167, 0.5], ["Te", "4i", 0.2278, 0, 0.7063], ["Te", "8j", 0.2397, 0.3295, 0.7072]], "relaxed_in": "r²SCAN+rVV10", "starting_structure": "a calculated one from the Alexandria database"}, "ground_state": {"method": "r²SCAN+rVV10", "program": "our DFT code", "energy_above_hull_meV_per_atom": 7, "magnetic_order": "none"}, "run_times": {"this_property": ["Our DFT code, r²SCAN+rVV10 single point with Bader charges (12 atoms, 100 k-points): 28 s on 16 vCPUs (Intel Xeon)."]}}